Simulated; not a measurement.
{"formula": "Sc2GeO5", "space_group": "C2/c", "property": "electric field gradients and quadrupole couplings", "method": {"name": "r²SCAN", "program": "dft", "known_error": "In our tests on 74 crystals, 83 quadrupole couplings of various elements lay typically 10% from the measured ones, and within 25% four times in five, though small ones can be far off."}, "notes": ["The gradients are for atoms at rest. Vzz is the tensor's principal value of largest size. A coupling is the size of eQVzz/h, for the isotope's tabulated quadrupole moment Q (Stone, IAEA, INDC(NDS)-0833, 2021). A site's number counts its element's sites in the structure's order.", "The remaining notes are on the crystal's structure and ground state.", "The gap in r²SCAN is typically 20 to 30% too narrow, by our tests."], "caution": "The crystal's structure or ground state is in some doubt; see the notes after the results.", "structure": {"cell": {"a": 10.918, "b": 10.491, "c": 10.654, "beta": 93.48}, "sites": [["Sc", "8f", 0.0113, 0.1405, 0.4299], ["Sc", "8f", 0.1548, 0.3512, 0.9382], ["Sc", "8f", 0.1767, 0.3152, 0.2454], ["Ge", "4e", 0, 0.8563, 0.25], ["Ge", "8f", 0.1674, 0.3938, 0.544], ["O", "4e", 0, 0.2369, 0.25], ["O", "8f", 0.0128, 0.0482, 0.6149], ["O", "8f", 0.0319, 0.3065, 0.5465], ["O", "8f", 0.1366, 0.2305, 0.7805], ["O", "8f", 0.1536, 0.4557, 0.1135], ["O", "8f", 0.1663, 0.2025, 0.0749], ["O", "8f", 0.1761, 0.4536, 0.3881], ["O", "8f", 0.1971, 0.1775, 0.3962]], "relaxed_in": "r²SCAN", "starting_structure": "a calculated one from the Materials Project"}, "values": {"sites": {"Sc1": {"Vzz_1e21_V_per_m2": 2.25, "asymmetry": 0.21, "Vzz_axis": "at 77° to its shortest bond (to O)", "isotope": "45Sc", "quadrupole_coupling_size_MHz": 12.0, "highest_NQR_line_MHz": 2.55}, "Sc2": {"Vzz_1e21_V_per_m2": 3.0, "asymmetry": 0.25, "Vzz_axis": "at 70° to its shortest bond (to O)", "isotope": "45Sc", "quadrupole_coupling_size_MHz": 15.9, "highest_NQR_line_MHz": 3.39}, "Sc3": {"Vzz_1e21_V_per_m2": -1.57, "asymmetry": 0.61, "Vzz_axis": "at 34° to its shortest bond (to O)", "isotope": "45Sc", "quadrupole_coupling_size_MHz": 8.37, "highest_NQR_line_MHz": 1.72}, "Ge1": {"Vzz_1e21_V_per_m2": -3.86, "asymmetry": 0.5, "isotope": "73Ge", "quadrupole_coupling_size_MHz": 18.3, "highest_NQR_line_MHz": 2.98}, "Ge2": {"Vzz_1e21_V_per_m2": 5.13, "asymmetry": 0.67, "isotope": "73Ge", "quadrupole_coupling_size_MHz": 24.3, "highest_NQR_line_MHz": 3.9}, "O1": {"Vzz_1e21_V_per_m2": -0.59, "asymmetry": 0.54, "isotope": "17O", "quadrupole_coupling_size_MHz": 0.368, "highest_NQR_line_MHz": 0.105}, "O2": {"Vzz_1e21_V_per_m2": 8.4, "asymmetry": 0.18, "isotope": "17O", "quadrupole_coupling_size_MHz": 5.2, "highest_NQR_line_MHz": 1.55}, "O3": {"Vzz_1e21_V_per_m2": 9.5, "asymmetry": 0.35, "isotope": "17O", "quadrupole_coupling_size_MHz": 5.88, "highest_NQR_line_MHz": 1.72}, "O4": {"Vzz_1e21_V_per_m2": 9.05, "asymmetry": 0.33, "isotope": "17O", "quadrupole_coupling_size_MHz": 5.6, "highest_NQR_line_MHz": 1.65}, "O5": {"Vzz_1e21_V_per_m2": 7.57, "asymmetry": 0.12, "isotope": "17O", "quadrupole_coupling_size_MHz": 4.69, "highest_NQR_line_MHz": 1.4}, "O6": {"Vzz_1e21_V_per_m2": 0.63, "asymmetry": 0.46, "isotope": "17O", "quadrupole_coupling_size_MHz": 0.391, "highest_NQR_line_MHz": 0.113}, "O7": {"Vzz_1e21_V_per_m2": 7.16, "asymmetry": 0.31, "isotope": "17O", "quadrupole_coupling_size_MHz": 4.43, "highest_NQR_line_MHz": 1.3}, "O8": {"Vzz_1e21_V_per_m2": 9.19, "asymmetry": 0.21, "isotope": "17O", "quadrupole_coupling_size_MHz": 5.69, "highest_NQR_line_MHz": 1.69}}}, "ground_state": {"method": "r²SCAN", "program": "dft", "energy_above_hull_meV_per_atom": 0, "magnetic_order": "none"}, "notes_on_the_results": {"notes": ["The remaining notes are on the crystal's structure and ground state.", "Learned potentials relaxed some other structures of this formula and put them higher, and DFT didn't calculate them, so one may still be lower."]}, "run_times": {"this_property": ["r²SCAN single point with electric field gradients (48 atoms, 72 k-points): 16 s on 16 vCPUs (AMD EPYC)."]}}